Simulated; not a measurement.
{"formula": "ZnCoP2O7", "space_group": "P2_1/c", "property": "band gap and magnetic moments under pressure", "method": {"name": "r²SCAN+U (U = 2.3 eV on Co), from cells of slightly less and more volume with the shape and atoms relaxed, at 0 K", "program": "dft", "known_error": "In our tests of r²SCAN on nine mostly stiff crystals without moments, the gap's dE/d ln V was on average 1.0 eV from the measured one and its dE/dP 7 meV per GPa, though a soft crystal's error per GPa can be many times that, and those tests say nothing of a magnet's slopes."}, "notes": ["The remaining notes are on the crystal's structure and ground state.", "In our tests on oxides, the gap in r²SCAN with a U missed measured ones by 0.5 eV on average, and was about as often too wide as too narrow.", "r²SCAN+U can choose the wrong magnetic order, or give one to a crystal that really has none."], "caution": "Some of these results are doubtful; see the notes after them.", "structure": {"cell": {"a": 6.991, "b": 8.36, "c": 9.011, "beta": 113.16}, "sites": [["Zn", "4e", 0.1947, 0.058, 0.3161], ["Co", "4e", 0.2685, 0.0737, 0.8926], ["P", "4e", 0.0321, 0.7236, 0.9681], ["P", "4e", 0.4385, 0.7318, 0.258], ["O", "4e", 0.0179, 0.0899, 0.6566], ["O", "4e", 0.0543, 0.6135, 0.3997], ["O", "4e", 0.1237, 0.2317, 0.4515], ["O", "4e", 0.2493, 0.6692, 0.0999], ["O", "4e", 0.3803, 0.2398, 0.2965], ["O", "4e", 0.385, 0.61, 0.8097], ["O", "4e", 0.474, 0.5985, 0.3818]], "relaxed_in": "r²SCAN+U (U = 2.3 eV on Co)", "starting_structure": "a calculated one from the Materials Project"}, "values": {"gap_slope_with_pressure_meV_per_GPa": -4.4, "gap_slope_with_log_volume_eV": 0.56, "least_direct_gap_slope_with_log_volume_eV": 0.49, "log_moment_slope_with_log_volume": -0.01, "hydrostatic_bulk_modulus_GPa": 128}, "ground_state": {"method": "r²SCAN+U", "program": "dft", "energy_above_hull_meV_per_atom": 0, "band_gap_eV": 3.75, "magnetic_order": "antiferromagnetic"}, "notes_on_the_results": {"notes": ["With 2% less and more volume (steps of 0.02 in ln V), and the shape and atoms relaxed, in the same magnetic order, the pressure changes by +2.69 and −2.42 GPa, which is a bulk modulus of 128 GPa. Each 1% of volume changes a by 0.24%, b by 0.32% and c by 0.37%, and the angles too.", "The r²SCAN+U gap changes by −15 meV when squeezed and by +7 meV when stretched, so dE/d ln V is 0.56 eV and dE/dP is −4.4 meV per GPa. The two sides differ, so that slope is rough.", "The least direct gap changes by −14 meV when squeezed and by +6 meV when stretched, so its dE/d ln V is 0.49 eV and its dE/dP is −3.8 meV per GPa. The two sides differ, so that slope is rough.", "The integral of the spin density's size, which is 0.27 μB per atom, changes by +0.01% when squeezed and by −0.01% when stretched, so d ln m/d ln V is −0.01.", "A slope of under 1 eV in the volume is within the method's error, so even its sign is unsure.", "The remaining notes are on the crystal's structure and ground state.", "Learned potentials relaxed some other structures of this formula and put them higher, and DFT didn't calculate them, so one may still be lower."]}, "run_times": {"this_property": ["r²SCAN+U relaxation in a fixed cell, 7 runs (44 atoms, 72 k-points, spin-polarised): from 2.8 min (4 steps) to 4.5 min (6 steps) on 16 vCPUs (AMD EPYC), summing to 26 min.", "r²SCAN+U single point with band energies, 3 runs (44 atoms, 72 k-points, spin-polarised): from 65 s (bands at 50 k-points) to 1.7 min (bands at 51 k-points) on 16 vCPUs (AMD EPYC), summing to 4.2 min.", "Together these used 8.1 vCPU-hours."]}}